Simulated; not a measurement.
{"formula": "Ni3Zn2Al2", "space_group": "R-3m", "property": "optical response and colour of a metal", "method": {"name": "r²SCAN", "program": "dft", "known_error": "In our tests on 21 metals, its reflectance near 633 nm missed the measured one by 4 percentage points in the median, but by 19 to 28 in copper, TiN and AuAl₂, and in an earlier test by 38 in VN."}, "notes": ["The spectrum is that of independent particles, without local fields or spin–orbit coupling. The free electrons' damping isn't calculated, but taken as 0.1 eV. The transitions between bands are smeared by 0.1 eV, and their lifetimes, which would smooth peaks and dips, are left out.", "A reflectance is a flat surface's at normal incidence, and the colour is that of its mirror reflection in daylight. They and ε are means over polarisations. The film is free-standing and has that mean ε, and the sunlight is AM1.5G. The sphere is far smaller than the wavelength, and a value for a range is a mean over photon energy.", "The lowest plasmon is taken as the first energy at which ε₁ rises through zero with an ε₂ under 2, or under 5 if that zero is sharp. The strongest peak of energy loss can lie far higher. Over 8 eV ε₁ often grazes zero, so the plasmon can be many eV wide, and another zero could have counted. Its energy hasn't been tested against measurement."], "structure": {"cell": {"a": 4.007, "c": 19.272}, "sites": [["Ni", "3a", 0, 0, 0], ["Ni", "6c", 0, 0, 0.2588], ["Zn", "6c", 0, 0, 0.1312], ["Al", "6c", 0, 0, 0.3841]], "relaxed_in": "r²SCAN", "starting_structure": "a calculated one from the Alexandria database"}, "values": {"unscreened_plasma_energy_of_free_electrons_eV": 5.85, "least_unscreened_plasma_energy_over_polarisations_eV": 5.27, "polarisation_of_plasmon_and_onset": "across c", "lowest_plasmon_eV": 16.51, "interband_onset_eV": null, "reflectance_percent": {"450 nm": 42, "550 nm": 61, "633 nm": 69, "650 nm": 69}, "permittivity_at_633_nm": {"ε1": -12, "ε2": 14}, "interband_ε2": {"0.5 eV": 32, "0.75 eV": 24, "1 eV": 34, "1.25 eV": 34, "1.5 eV": 26, "2 eV": 12, "3 eV": 7.0, "5 eV": 7.8}, "plasmonic_quality_−ε1/ε2_at_633_nm": 0.87, "colour_CIELAB": {"L*": 82, "a*": 0, "b*": 19, "C*": 19}, "sunlight_absorbed_by_an_opaque_piece_percent": 35, "daylight_through_a_10_nm_film_percent": 37, "width_of_hyperbolic_range_eV": 0.0, "absorption_of_a_small_sphere_in_water_um2_per_um3": {"400 to 700 nm": 27, "700 to 1350 nm": 4.3}, "mean_interband_ε2_from_800_to_2500_nm": 30}, "ground_state": {"method": "r²SCAN", "program": "dft", "energy_above_hull_meV_per_atom": 58, "magnetic_order": "none"}, "notes_on_the_results": {"notes": ["The free electrons' plasma energy is 5.85 eV (6.1 across c and 5.3 along c). The plasmon is given for light polarised across c, where the crystal conducts best. That polarisation's ε₁ first rises through zero at 2.93 eV, but with an ε₂ of 6.9 that is too damped to count as a plasmon. The lowest zero that is sharp, or has little loss, is the plasmon at 16.51 eV.", "Up to 8 eV, the mean ε₂ of the transitions between bands has local peaks of 34 at 1.0 eV and 14 at 4.2 eV. For light polarised across c, the ε₂ of the transitions between bands is already over 1 at 0.3 eV, the lowest energy that is looked at, so no onset is given. A clear window, in which it stays under 1 just above the plasmon, is looked for only where the plasmon lies under 5 eV.", "Between 0.5 and 5 eV, a small sphere of it in water absorbs with its most prominent peak at 2.76 eV, where its cross-section for each volume is 38 μm² per μm³ and ε is −1.3 + 6.4i for the polarisation that absorbs most. By 5 eV that cross-section has risen further, to 69. The sphere's plasmon needs ε₁ near −3.5 and a small ε₂.", "From 1.07 eV to 1.17 eV, ε₁ is negative for one polarisation and positive for another, and that is the widest of several such stretches. But to count as hyperbolic it has to be larger in size than ε₂ in both, and no such range is 0.05 eV wide. Within that stretch it comes nearest at 1.12 eV, where ε is −19 + 30i across c and 1.1 + 39i along c."]}, "run_times": {"this_property": ["r²SCAN single point with independent-particle optics (7 atoms, 864 k-points, 87 bands, k·p interpolation between the k-points): 72 s on 4 vCPUs (AMD EPYC)."]}}